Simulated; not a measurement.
{"formula": "MnFe3", "space_group": "P6_3/mmc", "property": "pair of antisites", "of": {"defect": "Fe and Mn on each other's sites", "charge": 0}, "method": {"name": "r²SCAN supercell, relaxed in a fixed cell", "program": "dft", "known_error": "It wasn't checked against measurement; in our tests larger cells changed it by up to 0.52 eV, and may change it by more where the two atoms aren't neighbours or leave their sites."}, "notes": ["The remaining notes are on the crystal's structure and ground state.", "r²SCAN puts the magnetic metals Cr, Fe and Co too low in energy beside many of their compounds, so one that has been made can seem unstable, most of all where that element is among its competing phases.", "r²SCAN can give a metal moments that are too large, or that the real one lacks, and can choose the wrong order."], "caution": "The crystal's structure or ground state is in some doubt; see the notes after the results.", "structure": {"cell": {"a": 5.168, "c": 4.175}, "sites": [["Mn", "2c", "1/3", "2/3", 0.25], ["Fe", "6h", 0.8414, 0.6828, 0.25]], "relaxed_in": "r²SCAN", "starting_structure": "a calculated one from the Open Quantum Materials Database"}, "values": {"energy_to_exchange_two_nearby_atoms_eV": null}, "ground_state": {"method": "r²SCAN", "program": "dft", "energy_above_hull_meV_per_atom": 164, "magnetic_order": "ferrimagnetic"}, "notes_on_the_results": {"notes": ["Its energy isn't settled. The crystal itself has a lower form, into which the defect lets it relax. With both atoms back on their own sites, the supercell of 64 atoms relaxes to 8 meV per atom under the crystal, or 0.53 eV in all. There Fe has moved furthest, by 0.14 Å, and to within 0.1 Å the space group is Pnma. In a metal, so small a gain may come from the sampling of k-points. In a supercell of 64 atoms that repeats every 9.8 Å, the calculation gave 0.14 eV for the exchange of Fe–Mn (2.59 Å). The swap is set against the supercell relaxed without it, which lies 0.53 eV under the undistorted crystal. The cell's net moment changed by +11.36 μB. A lone swap's energy in this crystal may be very different, so nothing here counts as a value. A learned potential (PET-OMat) gave DFT its first guess.", "The remaining notes are on the crystal's structure and ground state.", "Another structure of this formula, one from the Materials Project in space group P4/mmm, lies 85 meV per atom below the crystal."]}, "run_times": {"this_property": ["The learned potential PET-OMat, relaxations of a supercell with an antisite pair (64 atoms, 2 defect positions): 26 s on 16 vCPUs (AMD EPYC).", "r²SCAN relaxation in a fixed cell, 5 runs (64 atoms, 3×3×3 k-mesh, spin-polarised): from 3.7 min (6 steps) to 8.3 min (8 steps) on 16 vCPUs (Intel Xeon), summing to 27 min.", "r²SCAN single point, 7 runs (spin-polarised): from 34 s (8 atoms, 1,728 k-points) to 26 min (64 atoms, 6×6×6 k-mesh) on 16 vCPUs (Intel Xeon), summing to 52 min.", "r²SCAN single point (8 atoms, 216 k-points, spin-polarised): 17 s on 4 vCPUs (Intel Xeon).", "r²SCAN single point (64 atoms, 6×6×6 k-mesh, spin-polarised): 19 min on 32 vCPUs (Intel Xeon).", "Together these used 31 vCPU-hours.", "Its runs, timed or not, include those on the perfect crystal."]}}